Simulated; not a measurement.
{"formula": "Ba3Ag2Si4", "space_group": "C2/m", "property": "Bader charges", "method": {"name": "r²SCAN, with Bader's analysis of the density", "program": "our DFT code", "known_error": "In our tests on over 100 crystals, our DFT code's and VASP's mean charges of an element differed by 0.01 e in the median, and by about 0.3 e at most, in perchlorates, where our DFT code's match a calculation with all the electrons."}, "notes": ["A Bader charge is not an oxidation state: in a salt it's usually smaller, and in an alloy it also counts how the atoms share the space.", "Our own script averages the atoms' charges, and gives any maximum of the density on a bond between two like atoms of a non-metal or metalloid to those atoms.", "Electrons between the atoms, as in an electride, count as an atom's unless the density has a maximum there."], "caution": "The crystal's structure or ground state is in some doubt; see the notes after the results.", "values": {"mean_charges_e": {"Ba": 1.26, "Ag": -0.59, "Si": -0.65}, "mean_basin_volumes_Å3": {"Ba": 28.2, "Ag": 26.4, "Si": 27.0}}, "structure": {"cell": {"a": 12.593, "b": 4.271, "c": 9.145, "beta": 94.71}, "sites": [["Ba", "2a", 0, 0, 0], ["Ba", "4i", 0.3328, 0, 0.3323], ["Ag", "4i", 0.3896, 0, 0.723], ["Si", "4i", 0.0493, 0, 0.398], ["Si", "4i", 0.2783, 0, 0.9454]], "relaxed_in": "r²SCAN", "starting_structure": "a calculated one from the Alexandria database"}, "ground_state": {"method": "r²SCAN", "program": "our DFT code", "energy_above_hull_meV_per_atom": 67, "magnetic_order": "ferromagnetic", "kind_of_order_is_decided_in_this_method": false}, "notes_on_the_results": {"notes": ["The remaining notes are on the crystal's structure and ground state.", "The magnetic order is undecided, since no order with opposed spins was tried. DFT often gives a metal weak moments that the real one lacks, so this one's may not be real."]}, "run_times": {"this_property": ["Our DFT code, r²SCAN single point with Bader charges (9 atoms, 384 k-points, spin-polarised): 43 s on 16 vCPUs (Intel Xeon)."]}}